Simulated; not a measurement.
{"formula": "Pd8In2Bi", "space_group": "P4/mmm", "property": "relaxed structure and formation energy", "method": {"name": "r²SCAN", "program": "our DFT code", "known_error": "On alloys and other crystals with few anions or none in our tests, it missed measured formation enthalpies by 0.05 eV per atom and volumes by 1.5% on average. Its competing phases and elements may have used any of our builds. Put on one zero, their energies agreed within 0.13 meV per atom in nine of ten, but about one magnetic run in fifty ended in another state."}, "notes": ["A learned potential took the relaxation's first steps, and DFT finished it. No distortion of lower symmetry was looked for, except any that an order of spins or orbitals brings, so the crystal may be unstable against one.", "The values with spin–orbit coupling rest on a further run, with no atom moved. All the others leave it out. In our tests on six compounds, our DFT code and VASP differed by 0.01 eV per atom on average in the coupling's effect on the formation energy.", "The hull is built from a list of measured and predicted phases of these elements, in the same method. Most of those were relaxed by a learned potential and then loosely by DFT, which in a few left the potential's cell as it was.", "In our tests the cohesive energies of 22 transition metals missed by 0.4 eV per atom on average, and a compound carries its elements' errors in proportion.", "Without spin–orbit coupling, which lowers free atoms of Tl, Pb, Bi and Po, the cohesive energy is too high.", "The states at the Fermi level are averaged over about 0.1 eV.", "A label such as Pd1 counts that element's sites, in the structure's order.", "The formation energy is relative to fcc Pd (ferromagnetic in r²SCAN, unlike the real metal; the moments lower that metal by about 10 meV per Pd atom), tetragonal In and rhombohedral Bi.", "Our list of phases has no other structure of this formula, so none was compared."], "values": {"formation_energy_eV_per_atom": -0.43, "energy_above_hull_meV_per_atom": 13, "cohesive_energy_eV_per_atom": 4.06, "band_gap_eV": 0.0, "states_at_fermi_level_per_eV_per_atom": 0.25, "unenhanced_sommerfeld_coefficient_mJ_per_K2_per_mol_of_atoms": 0.58, "density_g_per_cm3": 11.32, "volume_Å3_per_atom": 17.2, "magnetic_order": "none", "formation_energy_with_spin_orbit_eV_per_atom": -0.413, "band_gap_with_spin_orbit_eV": 0.0, "states_at_fermi_level_with_spin_orbit_per_eV_per_atom": 0.26, "dimensions_of_bonding": 3, "is_polar": false, "nearest_neighbours_Å": {"Pd–Bi": 2.76, "Pd–In": 2.82, "Pd–Pd": 2.82}, "neighbours": {"Pd1": "4 In at 2.82 Å and 8 Pd (4 at 2.83 and 4 at 2.85 Å) [cuboctahedron]", "Pd2": "8 Pd (4 at 2.82 and 4 at 2.83 Å) and 4 In at 2.85 Å [cuboctahedron]", "Pd3": "2 Bi at 2.76 Å, 6 Pd (2 at 2.82 and 4 at 2.85 Å) and 2 In at 2.82 Å", "In": "12 Pd (8 at 2.82 and 4 at 2.85 Å) [cuboctahedron]", "Bi": "8 Pd at 2.76 Å [distorted cube]"}, "shortest_distances_of_other_pairs_Å": {"In–In": 3.94}, "lowest_mixture_of_other_formulas": [{"formula": "Pd3In", "space_group": "I4/mmm", "share_of_atoms": 0.545, "formation_energy_eV_per_atom": -0.503, "structure_is_from": "the Materials Project"}, {"formula": "Pd6InBi", "space_group": "P4/mmm", "share_of_atoms": 0.364, "formation_energy_eV_per_atom": -0.388, "structure_is_from": "Alexandria"}, {"formula": "PdBi", "space_group": "P6_3/mmc", "share_of_atoms": 0.091, "formation_energy_eV_per_atom": -0.298, "structure_is_from": "the Materials Project"}], "energy_above_that_mixture_meV_per_atom": 13}, "structure": {"cell": {"a": 4.029, "c": 11.66}, "sites": [["Pd", "2e", 0, 0.5, 0.5], ["Pd", "2g", 0, 0, 0.3301], ["Pd", "4i", 0, 0.5, 0.1614], ["In", "2h", 0.5, 0.5, 0.3312], ["Bi", "1a", 0, 0, 0]], "relaxed_in": "r²SCAN", "before_relaxation": {"source": "a calculated one, made by putting other elements into a structure from the Materials Project or the Crystallography Open Database and relaxing it with the learned potential PET-OMat", "space_group": "P4/mmm", "cell": {"a": 4.083, "c": 11.684}, "sites": [["Pd", "2e", 0, 0.5, 0.5], ["Pd", "2g", 0, 0, 0.3302], ["Pd", "4i", 0, 0.5, 0.1612], ["In", "2h", 0.5, 0.5, 0.3309], ["Bi", "1a", 0, 0, 0]]}}, "notes_on_the_results": {"notes": ["No lower state came from starting with parallel spins."]}, "run_times": {"relaxation_and_ground_state": ["The learned potential PET-MAD, first guess at the structure, which DFT may not use (11 atoms): 11 s on 4 vCPUs (AMD EPYC).", "Our DFT code, r²SCAN single point, 5 runs (11 atoms): from 12 s (243 k-points, light settings) to 21 s (243 k-points, spin-polarised, light settings) on 4 vCPUs (AMD EPYC), summing to 83 s.", "Our DFT code, r²SCAN relaxation, 2 runs (11 atoms): 8 s (196 k-points, 5 steps) and 14 s (432 k-points, 4 steps) on 16 vCPUs (AMD EPYC).", "Our DFT code, r²SCAN single point with band energies (11 atoms, 256 k-points, bands at 115 k-points): 16 s on 16 vCPUs (AMD EPYC).", "Our DFT code, r²SCAN single point with density of states (11 atoms, 147 k-points, 1,176-point k-mesh for the density of states): 8 s on 16 vCPUs (AMD EPYC).", "Our DFT code, r²SCAN+SOC single point with density of states (11 atoms, 147 k-points, 1,176-point k-mesh for the density of states): 31 s on 16 vCPUs (AMD EPYC).", "Together these used 27 vCPU-minutes."]}}